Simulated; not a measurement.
{"material": "amorphous Y₀.₈Sr₀.₂O₁.₀₂N₀.₂₅ on GaN", "family": "amorphous insulators on GaN and silicon carbide", "design": {"channel": "GaN", "host": "Y", "guest": "Sr", "share": 0.2, "nitrogen": 0.2}, "what": "one cell of amorphous Y₀.₈Sr₀.₂O₁.₀₂N₀.₂₅", "formula": "Sr9Y35N11O45", "method": "Quenched from the melt with the learned potential PET-MAD, which also gave the vibrations, and relaxed with its cell in r²SCAN (our DFT code). The gap with vibrations is from one snapshot, so its difference from the gap at rest is noisy. A gap is at Γ. It passes over one filled level for every 20 anions, and up to as many empty ones that are spread over fewer than ten atoms. The optical permittivity is from r²SCAN in VASP.", "check_against_measurements": {"summary": "Barriers for holes were compared with 18 photoemission values from three groups, mostly of simple oxides on GaN. A change of insulator within one group's values was 0.63 eV off, against 1.03 eV for predicting no change, but among the metal oxides alone it was hardly better than predicting no change. Barriers for electrons failed the same check (1.6 eV off, no better than no change), and oxynitrides, the interface's own dipole and the other properties are unchecked.", "properties": {"barrier for holes": {"bar": "missed, with an error in a change of 0.63 eV, where 0.5 was allowed and predicting no change gives 1.03", "least_change_taken_as_resolved": "0.65 eV"}}, "failed": {"barrier for electrons": "an error in a change of 1.63 eV, against a bar of 0.50 and 1.60 for predicting no change"}}, "known_limit": "Against 12 measured cases on GaN and SiC, ten of this method's conduction edges were within about 0.8 eV, as often high as low. MgO's was about 3 eV too low, and that of an oxide of Al and Ti 1.5 eV too high. So a change in the barrier for electrons between insulators was no better than predicting none.", "caveats": ["By our own rule, a cell is partly crystallised if its cations' strongest Bragg peak is over half a perfect crystal's. Glassy ones have 0.15 to 0.4 of it, and some lie between.", "The hybrid's gaps of these glasses can miss those of real films by about 2 eV either way. Silica's is 9.9 eV against a measured 8.9 (Afanas'ev and Stesmans, 2000), and MgO's barriers on GaN are 2.3 eV for holes and 0.1 for electrons, against a measured 1.2 and 2.8 (Supardan and colleagues, 2019)."], "quench_ps": 13.8, "partly_crystallised": false, "density_g_cm3": 4.66, "optical_permittivity_zz": 4.137, "gap_ev": {"r2scan": 2.434, "hse06": 3.147, "dielectric_dependent_pbe0": 3.801, "dielectric_dependent_pbe0_with_vibrations": 3.605}, "cations": {"Sr": {"anions_around": 6.0, "median_bond_angstrom": 2.578}, "Y": {"anions_around": 5.371, "median_bond_angstrom": 2.273}}, "largest_force_left_ev_angstrom": 0.025, "structure_from_learned_potential": {"lattice_angstrom": [[11.964, 0.0, 0.0], [0.0, 11.964, 0.0], [0.0, 0.0, 11.964]], "sites_fractional": [["O", 0.2657, 0.6173, 0.0086], ["Y", 0.2519, 0.2568, 0.5653], ["N", 0.0912, 0.0517, 0.891], ["O", 0.7851, 0.8588, 0.9981], ["Y", 0.6682, 0.5479, 0.0479], ["Y", 0.6587, 0.8191, 0.8685], ["N", 0.8471, 0.0145, 0.7827], ["Y", 0.5739, 0.7808, 0.5942], ["O", 0.8434, 0.5881, 0.0496], ["O", 0.2814, 0.8317, 0.8243], ["Y", 0.2651, 0.9943, 0.8908], ["N", 0.2369, 0.3414, 0.9077], ["Y", 0.9933, 0.1373, 0.7713], ["O", 0.4446, 0.603, 0.3825], ["O", 0.6568, 0.4117, 0.4876], ["Sr", 0.6122, 0.077, 0.8772], ["Y", 0.5466, 0.3035, 0.5987], ["Y", 0.2755, 0.6084, 0.3253], ["N", 0.9434, 0.4199, 0.4458], ["Y", 0.0649, 0.0775, 0.4504], ["O", 0.6021, 0.5405, 0.2168], ["O", 0.9372, 0.1774, 0.3744], ["Y", 0.062, 0.3442, 0.3115], ["Sr", 0.1451, 0.1853, 0.0435], ["N", 0.6167, 0.147, 0.5028], ["O", 0.0507, 0.55, 0.9446], ["O", 0.4325, 0.4133, 0.7069], ["O", 0.7343, 0.7692, 0.2201], ["O", 0.4802, 0.4153, 0.9572], ["Y", 0.3262, 0.5259, 0.6062], ["Y", 0.6562, 0.9181, 0.1318], ["O", 0.1653, 0.9561, 0.3532], ["Sr", 0.9316, 0.4, 0.0257], ["N", 0.1871, 0.6063, 0.7196], ["N", 0.1798, 0.2244, 0.3986], ["N", 0.1929, 0.4717, 0.2167], ["Y", 0.958, 0.9297, 0.9382], ["O", 0.6208, 0.2387, 0.7576], ["O", 0.9685, 0.987, 0.1281], ["Y", 0.6064, 0.1286, 0.3149], ["Y", 0.8756, 0.1261, 0.2135], ["Sr", 0.3968, 0.7775, 0.042], ["Sr", 0.8555, 0.8273, 0.3844], ["O", 0.3932, 0.1808, 0.6563], ["O", 0.1665, 0.4044, 0.6181], ["O", 0.7414, 0.2516, 0.2587], ["Y", 0.7601, 0.0767, 0.6186], ["O", 0.7365, 0.7472, 0.7092], ["Y", 0.7966, 0.301, 0.4265], ["Y", 0.5326, 0.5442, 0.8025], ["O", 0.6038, 0.1027, 0.1016], ["O", 0.5451, 0.9125, 0.9761], ["O", 0.8307, 0.2481, 0.6185], ["Y", 0.119, 0.4457, 0.8097], ["O", 0.9936, 0.2648, 0.1561], ["O", 0.7409, 0.3859, 0.9673], ["O", 0.3912, 0.3641, 0.4737], ["Y", 0.5836, 0.7081, 0.3053], ["Sr", 0.2862, 0.7869, 0.627], ["O", 0.6004, 0.9515, 0.6892], ["O", 0.9607, 0.311, 0.8301], ["O", 0.2598, 0.7554, 0.2251], ["Sr", 0.7789, 0.5697, 0.5613], ["O", 0.9851, 0.7841, 0.8101], ["O", 0.3295, 0.2456, 0.1226], ["Y", 0.3524, 0.9099, 0.3293], ["O", 0.9477, 0.4959, 0.6903], ["Sr", 0.8661, 0.614, 0.8379], ["Y", 0.8797, 0.7467, 0.1178], ["O", 0.9359, 0.7182, 0.5467], ["Y", 0.1174, 0.6203, 0.1149], ["O", 0.4573, 0.6545, 0.664], ["O", 0.8913, 0.9756, 0.5318], ["Y", 0.3974, 0.2838, 0.8377], ["Y", 0.4837, 0.0393, 0.5803], ["O", 0.0584, 0.785, 0.0277], ["N", 0.4308, 0.8803, 0.4997], ["Y", 0.1234, 0.8899, 0.1802], ["O", 0.7412, 0.0075, 0.2728], ["Y", 0.3382, 0.251, 0.3027], ["O", 0.6929, 0.4914, 0.7362], ["O", 0.6777, 0.7241, 0.4594], ["O", 0.0081, 0.7353, 0.2417], ["O", 0.2196, 0.6324, 0.4902], ["O", 0.0906, 0.1655, 0.6151], ["Y", 0.0608, 0.5923, 0.5718], ["Y", 0.8893, 0.8465, 0.6714], ["Y", 0.9902, 0.3385, 0.601], ["Y", 0.4157, 0.0798, 0.0965], ["O", 0.5137, 0.295, 0.2728], ["Sr", 0.6081, 0.3007, 0.0974], ["Y", 0.1527, 0.7105, 0.87], ["O", 0.4188, 0.0808, 0.2955], ["N", 0.5937, 0.6632, 0.9318], ["O", 0.4108, 0.1171, 0.9122], ["Y", 0.7691, 0.3399, 0.7894], ["Y", 0.5339, 0.4463, 0.3616], ["O", 0.5019, 0.8492, 0.219], ["Y", 0.3121, 0.4332, 0.0467], ["N", 0.2715, 0.9684, 0.0765]]}, "structure_after_r2scan": {"lattice_angstrom": [[11.652, -0.023, 0.298], [-0.023, 12.172, -0.003], [0.298, -0.003, 12.004]], "sites_fractional": [["O", 0.2698, 0.6146, 0.0023], ["Y", 0.254, 0.2595, 0.5634], ["N", 0.0993, 0.0489, 0.8825], ["O", 0.7867, 0.8533, 0.0005], ["Y", 0.6426, 0.5378, 0.0391], ["Y", 0.6555, 0.8187, 0.8774], ["N", 0.8448, 0.0176, 0.7822], ["Y", 0.5765, 0.7882, 0.5966], ["O", 0.8222, 0.5818, 0.0448], ["O", 0.2854, 0.827, 0.8186], ["Y", 0.2743, 0.9871, 0.8861], ["N", 0.236, 0.3419, 0.9104], ["Y", 0.995, 0.1382, 0.7747], ["O", 0.4423, 0.5979, 0.3996], ["O", 0.6566, 0.4154, 0.4879], ["Sr", 0.6284, 0.0782, 0.8718], ["Y", 0.548, 0.306, 0.602], ["Y", 0.2778, 0.6076, 0.3253], ["N", 0.9437, 0.4202, 0.445], ["Y", 0.0643, 0.0798, 0.4488], ["O", 0.588, 0.5481, 0.2143], ["O", 0.9331, 0.1743, 0.3759], ["Y", 0.0665, 0.3474, 0.3083], ["Sr", 0.1512, 0.1799, 0.0373], ["N", 0.6198, 0.1511, 0.502], ["O", 0.0467, 0.5501, 0.9482], ["O", 0.4308, 0.419, 0.7098], ["O", 0.7365, 0.7754, 0.2268], ["O", 0.4847, 0.4248, 0.9609], ["Y", 0.3348, 0.5259, 0.5954], ["Y", 0.6611, 0.9192, 0.138], ["O", 0.1622, 0.955, 0.349], ["Sr", 0.9242, 0.4008, 0.0324], ["N", 0.186, 0.6032, 0.7191], ["N", 0.1788, 0.2299, 0.3978], ["N", 0.1953, 0.4763, 0.2172], ["Y", 0.9641, 0.928, 0.9397], ["O", 0.6099, 0.2494, 0.7692], ["O", 0.9791, 0.9972, 0.1213], ["Y", 0.6089, 0.1311, 0.3146], ["Y", 0.881, 0.1293, 0.2125], ["Sr", 0.3968, 0.7736, 0.0461], ["Sr", 0.8661, 0.8177, 0.3859], ["O", 0.3922, 0.186, 0.6582], ["O", 0.1671, 0.404, 0.6198], ["O", 0.7452, 0.2549, 0.257], ["Y", 0.7664, 0.0769, 0.6117], ["O", 0.7305, 0.7547, 0.7127], ["Y", 0.7962, 0.301, 0.4262], ["Y", 0.5182, 0.5547, 0.8034], ["O", 0.6149, 0.1011, 0.1006], ["O", 0.5435, 0.9212, 0.9839], ["O", 0.8234, 0.2512, 0.6184], ["Y", 0.1185, 0.4413, 0.8119], ["O", 0.0018, 0.2671, 0.1559], ["O", 0.7377, 0.3792, 0.9676], ["O", 0.3963, 0.3678, 0.4823], ["Y", 0.5825, 0.7081, 0.3106], ["Sr", 0.2815, 0.7824, 0.6247], ["O", 0.6058, 0.962, 0.6824], ["O", 0.961, 0.3098, 0.8297], ["O", 0.254, 0.7464, 0.2189], ["Sr", 0.7741, 0.5691, 0.5645], ["O", 0.9847, 0.7844, 0.8105], ["O", 0.3424, 0.2406, 0.1149], ["Y", 0.3528, 0.912, 0.3331], ["O", 0.9363, 0.4883, 0.6939], ["Sr", 0.8617, 0.615, 0.8383], ["Y", 0.8726, 0.7331, 0.1117], ["O", 0.937, 0.7163, 0.5541], ["Y", 0.1212, 0.6236, 0.1205], ["O", 0.4589, 0.6582, 0.6598], ["O", 0.9, 0.9714, 0.5303], ["Y", 0.4047, 0.2823, 0.8375], ["Y", 0.4837, 0.0433, 0.5827], ["O", 0.0581, 0.7856, 0.0273], ["N", 0.4311, 0.8863, 0.5005], ["Y", 0.1227, 0.8894, 0.1759], ["O", 0.7428, 0.0109, 0.2724], ["Y", 0.3407, 0.2411, 0.2924], ["O", 0.6874, 0.5003, 0.7466], ["O", 0.6796, 0.7224, 0.4614], ["O", 0.9995, 0.7289, 0.2374], ["O", 0.2167, 0.6334, 0.4891], ["O", 0.0872, 0.1655, 0.6127], ["Y", 0.0595, 0.5881, 0.5797], ["Y", 0.891, 0.8487, 0.6747], ["Y", 0.9893, 0.3379, 0.5975], ["Y", 0.4242, 0.0665, 0.087], ["O", 0.5151, 0.2953, 0.2768], ["Sr", 0.6007, 0.2923, 0.0936], ["Y", 0.1543, 0.7041, 0.8705], ["O", 0.4213, 0.0764, 0.2886], ["N", 0.5792, 0.6689, 0.9366], ["O", 0.4147, 0.1151, 0.9081], ["Y", 0.7673, 0.3487, 0.79], ["Y", 0.5348, 0.4454, 0.3628], ["O", 0.4998, 0.844, 0.223], ["Y", 0.3091, 0.4334, 0.0456], ["N", 0.2729, 0.962, 0.0709]]}, "run_times": ["r²SCAN and HSE06 on the channel's crystal in our DFT code (4 atoms): 11 s on 16 vCPUs (Intel Xeon).", "melt, quench and vibrations of the glass with PET-MAD, 6 runs (100 atoms): 846 to 2,064 s each on 4 vCPUs (AMD EPYC, Intel Xeon).", "r²SCAN relaxation of the glass in our DFT code, 6 runs (100 atoms): 187 to 1,008 s each on 16 vCPUs (Intel Xeon).", "levels of the glass in our DFT code, once with HSE06 and twice with dielectric-dependent PBE0, 6 runs (100 atoms): 358 to 815 s each on 16 vCPUs (Intel Xeon).", "melt and quench of the insulator on the channel with PET-MAD, 10 runs (281 atoms): 1,152 to 2,495 s each on 16 vCPUs (AMD EPYC, Intel Xeon).", "r²SCAN relaxation of the stack in our DFT code, 10 runs (371 atoms): 714 to 1,581 s each on 16 vCPUs (Intel Xeon)."]}